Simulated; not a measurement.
{"formula": "K2TcBr2Cl4", "space_group": "C2/m", "property": "Bader charges", "method": {"name": "r²SCAN+rVV10, with Bader's analysis of the density", "program": "our DFT code", "known_error": "In our tests on over 100 crystals, our DFT code's and VASP's mean charges of an element differed by 0.01 e in the median, and by about 0.3 e at most, in perchlorates, where our DFT code's match a calculation with all the electrons."}, "notes": ["A Bader charge is not an oxidation state: in a salt it's usually smaller, and in an alloy it also counts how the atoms share the space.", "Our own script averages the atoms' charges, and gives any maximum of the density on a bond between two like atoms of a non-metal or metalloid to those atoms.", "The remaining notes are on the crystal's structure and ground state.", "Without a U, the gap in r²SCAN+rVV10 of a compound with moments on an open d shell can be several times too narrow.", "r²SCAN+rVV10 can choose the wrong magnetic order, or give one to a crystal that really has none."], "structure": {"cell": {"a": 12.215, "b": 6.951, "c": 7.034, "beta": 124.98}, "sites": [["K", "4i", 0.2491, 0, 0.7685], ["Tc", "2a", 0, 0, 0], ["Br", "4i", 0.2493, 0, 0.2958], ["Cl", "8j", 0.0228, 0.2394, 0.7871]], "relaxed_in": "r²SCAN+rVV10", "starting_structure": "a calculated one from the Alexandria database"}, "values": {"mean_charges_e": {"K": 0.88, "Tc": 1.62, "Br": -0.51, "Cl": -0.59}, "mean_basin_volumes_Å3": {"K": 21.6, "Tc": 12.7, "Br": 34.5, "Cl": 29.9}}, "ground_state": {"method": "r²SCAN+rVV10", "program": "our DFT code", "energy_above_hull_meV_per_atom": 4, "magnetic_order": "antiferromagnetic"}, "run_times": {"this_property": ["Our DFT code, r²SCAN+rVV10 single point with Bader charges (18 atoms, 90 k-points, spin-polarised): 36 s on 16 vCPUs (Intel Xeon)."]}}